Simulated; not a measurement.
{"formula": "Pu(PO4)F", "space_group": "Pnma", "property": "relaxed structure and formation energy", "method": {"name": "r²SCAN", "program": "dft", "known_error": "On compounds of Pa to Cm in our tests, with or without rVV10, it missed over 50 measured formation enthalpies by 0.07 to 0.08 eV per atom and 147 volumes by 2.2% on average."}, "notes": ["A learned potential took the relaxation's first steps, and DFT finished it. No distortion of lower symmetry was looked for, except any that an order of spins or orbitals brings, so the crystal may be unstable against one.", "The values with spin–orbit coupling rest on a further run, with no atom moved and the spins started along c. All the others leave it out. With Pa to Cm we haven't tested the coupling's effect on the formation energy against measurement, and it can differ much between functionals and between programs.", "The hull is built from a list of measured and predicted phases of these elements, in the same method. Most of those were relaxed by a learned potential and then loosely by DFT, which in a few left the potential's cell as it was.", "In our tests the cohesive energies of Th to Cm missed by up to 1 eV per atom.", "The density takes Pu's mass number as 244.", "A label such as O1 counts that element's sites, in the structure's order.", "Our list of phases has no other structure of this formula, so none was compared.", "A partly filled 5f shell has several states in r²SCAN, and a calculation can end in one that is up to 0.1 eV per atom above the lowest, with another gap and another ranking of the magnetic orders.", "The moments on plutonium are the spins alone, without the orbital moment, which opposes the spin and is usually as large or larger. The real moments on plutonium, and their order, may be quite different, or they may vanish.", "Plutonium has no stable isotope, so this crystal is radioactive.", "r²SCAN can choose the wrong magnetic order, or give one to a crystal that really has none."], "caution": "Some of these results are doubtful; see the notes after them.", "structure": {"cell": {"a": 8.627, "b": 6.979, "c": 6.274}, "sites": [["Pu", "4c", 0.0496, 0.25, 0.1503], ["P", "4c", 0.3921, 0.25, 0.8147], ["O", "4c", 0.0014, 0.25, 0.4939], ["O", "4c", 0.2241, 0.25, 0.8813], ["O", "8d", 0.0699, 0.5773, 0.1669], ["F", "4c", 0.2855, 0.25, 0.3089]], "relaxed_in": "r²SCAN", "before_relaxation": {"source": "a guess, made by putting other elements into another crystal's structure, and relaxing or resizing it with learned potentials", "space_group": "Pnma", "cell": {"a": 8.582, "b": 6.912, "c": 6.322}, "sites": [["Pu", "4c", 0.0544, 0.25, 0.1468], ["P", "4c", 0.4022, 0.25, 0.8205], ["O", "4c", 0.0124, 0.25, 0.4923], ["O", "4c", 0.2337, 0.25, 0.889], ["O", "8d", 0.0628, 0.5765, 0.1718], ["F", "4c", 0.2906, 0.25, 0.3069]]}}, "values": {"formation_energy_eV_per_atom": -3.091, "energy_above_hull_meV_per_atom": 0, "cohesive_energy_eV_per_atom": 5.79, "band_gap_eV": 1.29, "gap_is_direct": false, "least_direct_gap_eV": 1.31, "density_g_per_cm3": 6.29, "volume_Å3_per_atom": 13.49, "magnetic_order": "ferromagnetic", "kind_of_order_is_decided_in_this_method": false, "net_moment_μB_per_formula_unit": 4.0, "formation_energy_with_spin_orbit_eV_per_atom": -3.112, "band_gap_with_spin_orbit_eV": 1.36, "dimensions_of_bonding": 3, "is_polar": false, "nearest_neighbours_Å": {"P–O": 1.51, "Pu–O": 2.2, "Pu–F": 2.27}, "neighbours": {"Pu": "6 O at 2.20 to 2.55 Å and 2 F at 2.27 and 2.29 Å", "P": "4 O (1 at 1.51, 1 at 1.53 and 2 at 1.56 Å)", "O1": "1 P at 1.53 Å and 1 Pu at 2.20 Å", "O2": "1 P at 1.51 Å and 1 Pu at 2.26 Å", "O3": "1 P at 1.56 Å and 2 Pu at 2.29 and 2.55 Å", "F": "2 Pu at 2.27 and 2.29 Å (160° apart)"}, "lowest_mixture_of_other_formulas": [{"formula": "Pu2O(PO4)2", "space_group": "Cmce", "share_of_atoms": 0.464, "formation_energy_eV_per_atom": -2.954, "structure_is_by_analogy": true}, {"formula": "PuP2O7", "space_group": "P2_12_12_1", "share_of_atoms": 0.357, "formation_energy_eV_per_atom": -2.738, "structure_is_by_analogy": true}, {"formula": "PuF4", "space_group": "C2/c", "share_of_atoms": 0.179, "formation_energy_eV_per_atom": -3.897, "structure_is_from": "the Materials Project"}], "energy_above_that_mixture_meV_per_atom": -46}, "notes_on_the_results": {"notes": ["Through its 6 O and 2 F, Pu shares edges with 2 Pu and 1 P, and corners with 2 Pu and 4 P. Through its 4 O, P shares an edge with 1 Pu, and corners with 4 Pu.", "The formation energy is relative to distorted δ-Pu (not its usual form, antiferromagnetic in r²SCAN, unlike the real metal), black P (measured enthalpies usually start from red P or else from white P, which lies higher), O₂ molecules and F₂ molecules.", "The relaxed crystal is itself among the listed phases, one built by analogy with a form of NpPO₄F.", "The magnetic order is undecided, since the lowest states are too close to rank with confidence.", "The band gap is indirect, from a point near k = (0, 0, 0.37) to Γ. Both edges of the gap belong to the majority spin. The least direct gap within one spin lies at a point near k = (0, 0, 0.3). r²SCAN puts the filled 5f levels of plutonium too high and the empty ones too low, so the real gap may be much wider than r²SCAN's, as it was by 1.5 to 2 eV in our tests of three dioxides. Here k is in the reciprocal axes of the conventional cell."]}, "run_times": {"relaxation_and_ground_state": ["The learned potential PET-OMat, first guess at the structure, which DFT may not use (28 atoms): 11 s on 4 vCPUs (AMD EPYC).", "r²SCAN single point, 5 runs (28 atoms, spin-polarised): from 50 s to 97 s (both of those: 24 k-points, light settings) on 4 vCPUs (Intel Xeon), summing to 5.9 min.", "r²SCAN single point, 16 runs (spin-polarised): from 16 s (28 atoms, 24 k-points, light settings) to 42 min (112 atoms, 32 k-points) on 16 vCPUs (Intel Xeon), summing to 84 min.", "r²SCAN relaxation (28 atoms, 24 k-points, spin-polarised, 9 steps): 2.6 min on 16 vCPUs (Intel Xeon).", "r²SCAN single point with band energies, 3 runs (28 atoms, spin-polarised): from 42 s (24 k-points, bands at 15 k-points) to 82 s (128 k-points, bands at 53 k-points) on 16 vCPUs (Intel Xeon), summing to 3.1 min.", "r²SCAN+SOC single point with band energies (28 atoms, 24 k-points, bands at 15 k-points): 4.9 min on 16 vCPUs (Intel Xeon).", "Together these used 26 vCPU-hours."]}}